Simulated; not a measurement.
{"material": "amorphous Fe₄₈Y₁₉Co₁₇Ga₁₆", "nominal_atomic_percent": {"Co": 17.0, "Fe": 48.0, "Ga": 16.0, "Y": 19.0}, "how_its_cells_were_made": "The learned potential PET-OMat-S 1.0 cooled 4 melts of about 100 atoms (starting temperature 1600 to 1700 K) at 12 to 14 K/ps, with its pressure corrected to DFT's, to 45% of their starting temperature, and then to 300 K in a few ps. VASP, in r²SCAN at one k-point, with collinear spin from a ferromagnetic start, then relaxed each glass's atoms and volume at 0 K. So fast a quench leaves more disorder than a real glass has, and the composition may really crystallise or unmix.", "cell": "Number 3 of 4. One cell's values scatter about the glass's.", "atoms_in_the_cell": {"Co": 17, "Fe": 48, "Ga": 16, "Y": 19}, "structure": {"method": "A learned potential's quench, relaxed in r²SCAN by VASP.", "cubic_cell_side_angstrom": 11.694, "positions_angstrom": {"Co": [[0.79, 8.87, 7.51], [8.73, 7.46, 7.07], [11.68, 2.75, 2.39], [7.69, 7.61, 3.06], [11.67, 5.05, 8.23], [11.08, 9.15, 1.13], [5.69, 9.65, 9.17], [7.01, 9.97, 3.08], [9.95, 1.02, 7.9], [10.58, 8.86, 5.5], [10.82, 11.64, 2.11], [7.85, 3.92, 0.67], [1.94, 10.97, 7.98], [7.52, 1.25, 9.03], [3.8, 3.2, 6.18], [9.36, 9.98, 3.25], [1.55, 3.3, 6.85]], "Fe": [[2.4, 5.83, 10.13], [8.86, 10.82, 0.91], [10.45, 4.09, 0.83], [11.68, 9.95, 3.63], [9.71, 6.54, 4.89], [8.39, 0.64, 2.71], [10.36, 7.84, 3.04], [5.89, 0.59, 3.84], [8.93, 5.67, 2.41], [9.66, 9.85, 10.55], [0.96, 1.51, 0.58], [9.11, 4.17, 4.71], [8.85, 8.17, 1.04], [9.75, 6.25, 8.97], [10.32, 8.69, 8.51], [0.42, 7.03, 4.71], [8.04, 11.39, 4.89], [1.11, 7.46, 11.57], [6.93, 5.22, 10.56], [10.98, 6.46, 1.17], [7.73, 1.37, 0.21], [11.46, 5.36, 10.62], [11.11, 5.01, 3.25], [10.87, 3.09, 7.36], [7.65, 2.2, 4.46], [11.58, 4.78, 5.7], [9.41, 5.03, 6.88], [9.05, 5.86, 11.48], [5.75, 10.27, 5.17], [0.59, 7.19, 9.15], [0.66, 1.25, 7.73], [11.29, 11.31, 11.53], [6.88, 4.63, 3.29], [1.39, 3.6, 9.29], [10.49, 7.68, 10.82], [6.35, 11.6, 1.49], [7.03, 6.43, 1.09], [11.21, 11.06, 8.92], [6.82, 3.98, 5.99], [9.36, 0.51, 10.22], [7.4, 6.16, 5.14], [9.05, 3.09, 2.56], [5.19, 2.97, 4.31], [10.05, 1.68, 0.71], [11.5, 1.8, 10.09], [11.16, 6.98, 6.91], [0.49, 9.44, 10.29], [1.67, 0.25, 10.15]], "Ga": [[6.32, 2.76, 10.52], [6.56, 2.41, 2.18], [7.32, 10.88, 10.58], [11.64, 10.87, 6.38], [8.48, 2.51, 6.86], [4.48, 10.37, 3.02], [3.38, 7.14, 0.63], [7.36, 5.49, 8.04], [1.19, 0.61, 3.02], [3.03, 1.69, 8.18], [8.0, 8.79, 5.17], [4.84, 5.28, 5.42], [3.02, 2.59, 10.85], [4.96, 6.67, 10.07], [1.28, 7.48, 2.48], [4.29, 10.38, 7.26]], "Y": [[4.72, 0.26, 10.15], [2.09, 10.13, 1.12], [3.74, 1.48, 1.86], [2.32, 6.1, 6.99], [9.15, 3.46, 9.73], [7.69, 7.92, 9.87], [3.08, 8.76, 9.5], [5.73, 8.99, 0.54], [5.87, 1.22, 6.73], [2.24, 4.17, 4.09], [2.42, 9.19, 5.1], [4.91, 4.56, 0.75], [2.87, 0.78, 5.37], [10.64, 1.53, 4.82], [8.2, 10.47, 7.71], [5.67, 7.74, 7.02], [4.71, 4.11, 8.57], [1.57, 4.56, 0.87], [4.81, 7.28, 3.32]]}}, "density": {"method": "The volume that VASP's r²SCAN gave after the learned potential's quench.", "known_error": "Against 31 measured amorphous metals it was 3% high on average, and its root-mean-square error in a change was 9%.", "g_per_cm3": 6.74}}